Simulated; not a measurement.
{"formula": "Zr5Ru4Rh", "space_group": "P4/mmm", "property": "relaxed structure and formation energy", "method": {"name": "r²SCAN", "program": "dft", "known_error": "On alloys and other crystals with few anions or none in our tests, it missed measured formation enthalpies by 0.05 eV per atom and volumes by 1.5% on average. Its competing phases and elements may have used any of our builds. Put on one zero, their energies agreed within 0.13 meV per atom in nine of ten, but about one magnetic run in fifty ended in another state."}, "notes": ["A learned potential took the relaxation's first steps, and DFT finished it. No distortion of lower symmetry was looked for, except any that an order of spins or orbitals brings, so the crystal may be unstable against one.", "The hull is built from a list of measured and predicted phases of these elements, in the same method. Most of those were relaxed by a learned potential and then loosely by DFT, which in a few left the potential's cell as it was.", "In our tests the cohesive energies of 22 transition metals missed by 0.4 eV per atom on average, and a compound carries its elements' errors in proportion.", "The states at the Fermi level are averaged over about 0.1 eV.", "A label such as Zr1 counts that element's sites, in the structure's order.", "The formation energy is relative to ω-Zr (lower in r²SCAN than its usual form), hcp Ru and fcc Rh.", "Our list of phases has no other structure of this formula, so none was compared."], "values": {"formation_energy_eV_per_atom": -0.734, "energy_above_hull_meV_per_atom": 16, "cohesive_energy_eV_per_atom": 6.64, "band_gap_eV": 0.0, "states_at_fermi_level_per_eV_per_atom": 0.37, "unenhanced_sommerfeld_coefficient_mJ_per_K2_per_mol_of_atoms": 0.86, "density_g_per_cm3": 9.21, "volume_Å3_per_atom": 17.36, "magnetic_order": "none", "dimensions_of_bonding": 3, "is_polar": false, "nearest_neighbours_Å": {"Zr–Ru": 2.81, "Zr–Rh": 2.83}, "neighbours": {"Zr1": "8 Ru at 2.83 Å and 6 Zr (2 at 3.25 and 4 at 3.27 Å)", "Zr2": "8 Ru (4 at 2.82 and 4 at 2.83 Å) and 6 Zr (1 at 3.24, 1 at 3.25 and 4 at 3.27 Å)", "Zr3": "4 Ru at 2.81 Å, 4 Rh at 2.83 Å and 6 Zr (1 at 3.24 and 5 at 3.27 Å)", "Ru1": "8 Zr (4 at 2.82 and 4 at 2.83 Å) and 6 Ru (2 at 3.26 and 4 at 3.27 Å)", "Ru2": "8 Zr (4 at 2.81 and 4 at 2.83 Å), 1 Rh at 3.24 Å and 5 Ru (1 at 3.26 and 4 at 3.27 Å)", "Rh": "8 Zr at 2.83 Å, 2 Ru at 3.24 Å and 4 Rh at 3.27 Å"}, "lowest_mixture_of_other_formulas": [{"formula": "ZrRu", "space_group": "Pm-3m", "share_of_atoms": 0.8, "formation_energy_eV_per_atom": -0.72, "structure_is_from": "the Materials Project"}, {"formula": "ZrRh", "space_group": "Pnma", "share_of_atoms": 0.2, "formation_energy_eV_per_atom": -0.871, "structure_is_from": "the Materials Project"}], "energy_above_that_mixture_meV_per_atom": 16}, "structure": {"cell": {"a": 3.269, "c": 16.249}, "sites": [["Zr", "1a", 0, 0, 0], ["Zr", "2g", 0, 0, 0.1999], ["Zr", "2g", 0, 0, 0.3994], ["Ru", "2h", 0.5, 0.5, 0.1002], ["Ru", "2h", 0.5, 0.5, 0.3008], ["Rh", "1d", 0.5, 0.5, 0.5]], "relaxed_in": "r²SCAN", "before_relaxation": {"source": "a calculated one from the Alexandria database", "space_group": "P4/mmm", "cell": {"a": 3.284, "c": 16.375}, "sites": [["Zr", "1a", 0, 0, 0], ["Zr", "2g", 0, 0, 0.1997], ["Zr", "2g", 0, 0, 0.3992], ["Ru", "2h", 0.5, 0.5, 0.1], ["Ru", "2h", 0.5, 0.5, 0.3002], ["Rh", "1d", 0.5, 0.5, 0.5]]}}, "notes_on_the_results": {"notes": ["No lower state came from starting with parallel or opposed spins."]}, "run_times": {"relaxation_and_ground_state": ["The learned potential PET-MAD, first guess at the structure, which DFT may not use (10 atoms): 13 s on 4 vCPUs (AMD EPYC).", "r²SCAN single point, 6 runs (10 atoms): from 12 s (256 k-points, light settings) to 21 s (256 k-points, spin-polarised, light settings) on 4 vCPUs (AMD EPYC), summing to 1.7 min.", "r²SCAN single point, 4 runs (20 atoms, 128 k-points, spin-polarised, light settings): 12 to 19 s each on 16 vCPUs (AMD EPYC), summing to 64 s.", "r²SCAN relaxation, 2 runs (10 atoms): 10 s (484 k-points, 3 steps) and 14 s (256 k-points, 5 steps) on 16 vCPUs (AMD EPYC).", "r²SCAN single point with band energies (10 atoms, 288 k-points, bands at 141 k-points): 11 s on 16 vCPUs (AMD EPYC).", "Together these used 34 vCPU-minutes."]}}